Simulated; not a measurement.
{"formula": "Y2Cu3Ga", "space_group": "Imm2", "property": "plasma frequency and Fermi velocity", "method": {"name": "r²SCAN", "program": "The DFT code and BoltzTraP2 26.3.1", "known_error": "In our tests on 28 metals, its plasma frequencies missed the measured ones by 13% in the median and were mostly too high, most of all in the magnets Fe and FeSn, at 1.7 and 2.6 times the measured."}, "notes": ["BoltzTraP2 interpolated the bands from 870 irreducible k-points. The sums over the Fermi surface are at 300 K, without spin–orbit coupling. The plasma frequency is Drude's, unscreened. All electrons are taken to have one mean free path λ, which isn't calculated. Correlations that make electrons heavier are left out."], "values": {"plasma_frequency_eV": 4.53, "rms_fermi_velocity_1e5_m_per_s": 4.55, "resistivity_times_mean_free_path_1e-16_ohm_m2": 11.6, "lowest_plasma_frequency_eV": 4.13, "highest_plasma_frequency_eV": 4.74, "resistivity_times_mean_free_path_along_best_axis_1e-16_ohm_m2": 10.3, "resistivity_times_mean_free_path_along_worst_axis_1e-16_ohm_m2": 15.0}, "structure": {"cell": {"a": 3.825, "b": 4.076, "c": 14.786}, "sites": [["Y", "2a", 0, 0, 0], ["Y", "2b", 0, 0.5, 0.2579], ["Cu", "2a", 0, 0, 0.4243], ["Cu", "2a", 0, 0, 0.5861], ["Cu", "2b", 0, 0.5, 0.8326], ["Ga", "2b", 0, 0.5, 0.6679]], "relaxed_in": "r²SCAN", "starting_structure": "a calculated one from the Alexandria database"}, "ground_state": {"method": "r²SCAN", "program": "dft", "energy_above_hull_meV_per_atom": 67, "magnetic_order": "none"}, "notes_on_the_results": {"notes": ["The plasma frequency is 4.74 eV along a, 4.70 along b and 4.13 along c, with a root mean square of 4.53. On their own k-mesh, these sums have 0.73 states per eV and atom at the Fermi level.", "The resistivity times λ is 10.3 × 10⁻¹⁶ Ω m² along b, 10.5 along a and 15.0 along c, with a harmonic mean of 11.6.", "The remaining notes are on the crystal's structure and ground state.", "Another structure of this formula, one from Alexandria in space group Fmmm, lies 29 meV per atom below the crystal."]}, "run_times": {"this_property": ["r²SCAN single point with band energies (6 atoms, 392 k-points, bands at 130 k-points): 34 s on 4 vCPUs (Intel Xeon).", "r²SCAN single point with band energies, 4 runs (6 atoms, 392 k-points): from 17 s (bands at 322 k-points) to 34 s (bands at 870 k-points) on 16 vCPUs (Intel Xeon), summing to 91 s.", "BoltzTraP2, band interpolation and Boltzmann transport, 3 runs (6 atoms, 7 bands): from 7 s (130 irreducible k-points) to 12 s (870 irreducible k-points) on 4 vCPUs (AMD EPYC), summing to 28 s.", "Together these used 28 vCPU-minutes."]}}